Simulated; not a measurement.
{"material": "amorphous Sb₃₃Si₂₅Te₃₁Se₁₁", "family": "selector and phase-change alloys", "design": {"base": "Sb", "second": "Se", "second_percent": 11, "third": "Si", "third_percent": 25, "fourth": "Te", "fourth_percent": 31}, "nominal_atomic_percent": {"Sb": 33.0, "Se": 11.0, "Si": 25.0, "Te": 31.0}, "method": "One cell of this glass, which learned potentials quenched from the melt and DFT then relaxed. One cell's values scatter about the glass's. The melts were cooled under a load, which was chosen to bring six trial glasses near their measured densities. So fast a quench leaves more disorder than a real glass has, and the composition may really crystallise or unmix. VASP then calculated the cells in r²SCAN+rVV10 at one k-point, without spin. A cell counts as relaxed if no force is over 0.15 eV/Å. A learned potential proposes how the ions follow a strain or a field, and directions in which it slides are pinned. That can leave one cell's modulus a fifth too high. The moduli are Voigt's averages, an upper bound. Neighbours are counted within 0.4 Å of the sum of their covalent radii but not across four-membered rings, and their means are over the atoms. The mean bond length averages each kind of bond's median. The formation energy is from the elements' crystals and molecules, whose runs had their own cutoff and k-meshes, with no correction. The electrons' responses are plain r²SCAN's. The spectrum is of independent electrons on a finer mesh, with the empty bands raised by HSE06's shift. Tauc's line is fitted where α is 100,000 to 400,000 per cm. The index is at 1550 nm, from that spectrum alone. The index leaves out the defects' absorption, below the Tauc gap or under 0.25 eV in r²SCAN. A nearly gapless cell's index can be a fifth from the others'.", "check_against_measurements": {"summary": "Against measurements on chalcogenide films and glasses, this method's mean error, and its root-mean-square error in a change, were: density 3% low and 4% (32 cases, and 1 with no value); Young's modulus 14% low and 20% (32 cases); index 7% high and 11% (18 cases); dielectric constant κ 4% high and 24% (8 cases, and 2 with no value); Tauc gap 22% low and 29% (27 cases). Over amorphous materials of all sorts, they were 1% high and 2% for 50 bond lengths, and 1% high and 13% for 53 coordination numbers. Between like materials the Tauc gap did no better than predicting no change. There were too few cases to judge dielectric constant κ. No formation energy or thermal conductivity was compared.", "properties": {"density": {"bar": "met", "least_change_taken_as_resolved": "10%"}, "Young's modulus": {"bar": "missed, with an error in a change of 20%, against a bar of 13% and 44% for predicting no change", "least_change_taken_as_resolved": "22%"}, "refractive index": {"bar": "missed, with an error in a change of 11%, against a bar of 3.5% and 22% for predicting no change", "least_change_taken_as_resolved": "13%"}, "mean bond length": {"bar": "missed, with an error in a change of 2.7% among films, against a bar of 2% and 22% for predicting no change", "least_change_taken_as_resolved": "4%"}, "mean coordination number": {"bar": "missed, with an error in a change of 13% (15% among films), against a bar of 10% and 69% for predicting no change", "least_change_taken_as_resolved": "17%"}}, "failed": {"Tauc gap, between like materials": "an error in a change of 29%, against a bar of 9% and 24% for predicting no change"}}, "atoms_in_the_cell": {"Sb": 34, "Se": 11, "Si": 26, "Te": 32}, "density_g_per_cm3": 4.932, "youngs_modulus_gpa": 24.575, "mean_coordination": 2.854, "mean_bond_length_angstrom": 2.639, "formation_energy_ev_per_atom": 0.002, "static_dielectric_constant": 20.348, "refractive_index": 3.968, "tauc_gap_ev": 0.86, "bulk_modulus_gpa": 18.923, "shear_modulus_gpa": 9.573, "electronic_dielectric_constant": 13.1, "hse06_gap_between_levels_at_gamma_ev": 0.746, "failures": [], "structure_from_the_learned_potential": {"cubic_cell_side_angstrom": 14.837, "positions_angstrom": {"Sb": [[3.475, 2.362, 11.365], [9.838, 13.436, 14.146], [4.637, 11.076, 3.01], [4.181, 5.936, 13.96], [7.849, 11.618, 10.507], [8.656, 12.252, 7.794], [6.899, 8.889, 10.806], [12.464, 14.569, 13.556], [10.042, 7.843, 10.132], [2.462, 14.39, 8.2], [3.401, 2.238, 8.472], [7.527, 14.541, 11.816], [12.422, 6.962, 8.639], [4.15, 8.39, 5.579], [9.028, 5.198, 10.626], [7.06, 12.54, 2.294], [10.246, 7.2, 3.422], [3.381, 11.082, 0.374], [12.128, 13.646, 10.83], [10.869, 11.512, 1.171], [0.859, 3.345, 7.672], [8.865, 0.508, 1.279], [0.038, 10.472, 5.142], [4.792, 13.166, 13.789], [10.829, 10.444, 7.378], [3.34, 13.046, 4.686], [7.185, 11.316, 14.455], [12.201, 9.948, 13.909], [6.884, 6.211, 8.938], [1.466, 6.905, 13.526], [8.884, 7.751, 7.483], [10.79, 11.208, 4.587], [1.551, 7.264, 9.848], [6.688, 10.645, 6.389]], "Se": [[7.935, 6.223, 12.811], [3.498, 6.527, 7.446], [10.666, 14.631, 5.03], [14.761, 8.293, 6.627], [11.659, 5.904, 13.375], [9.224, 3.3, 4.421], [12.969, 4.896, 10.131], [14.139, 3.61, 0.049], [14.642, 1.519, 11.354], [14.134, 0.469, 4.933], [0.34, 12.037, 10.132]], "Si": [[10.504, 3.597, 2.546], [0.408, 4.855, 9.765], [3.832, 12.164, 11.568], [11.982, 5.399, 2.6], [9.955, 0.317, 10.885], [7.035, 3.446, 3.656], [4.946, 13.625, 8.303], [1.115, 4.326, 13.669], [12.483, 14.707, 6.452], [2.102, 13.462, 10.62], [1.126, 3.44, 11.494], [12.989, 5.557, 0.428], [0.489, 10.526, 11.825], [2.068, 5.15, 6.26], [5.877, 1.389, 3.615], [9.617, 6.111, 14.358], [9.156, 4.151, 0.689], [0.571, 6.619, 5.172], [8.979, 2.273, 14.158], [12.395, 14.76, 3.548], [3.596, 4.369, 4.606], [5.862, 4.792, 5.161], [1.761, 0.455, 12.011], [5.518, 13.039, 6.096], [2.272, 7.562, 3.9], [5.359, 11.919, 9.83]], "Te": [[12.313, 9.094, 3.457], [11.077, 11.103, 11.526], [13.006, 12.43, 7.405], [1.928, 14.646, 14.389], [4.951, 9.62, 8.874], [2.899, 9.85, 12.073], [14.029, 8.461, 11.234], [11.874, 1.591, 1.712], [1.489, 9.674, 2.808], [6.494, 7.127, 4.553], [7.014, 2.44, 12.651], [5.831, 0.425, 1.275], [10.996, 2.072, 12.539], [2.357, 11.229, 6.609], [5.459, 9.157, 0.255], [9.596, 1.39, 8.608], [6.72, 3.857, 7.31], [2.987, 5.628, 2.456], [9.215, 8.158, 0.886], [10.735, 5.813, 6.647], [3.43, 1.869, 4.175], [8.243, 10.268, 3.855], [3.234, 3.286, 14.599], [13.809, 4.823, 4.284], [7.125, 14.837, 5.32], [14.485, 11.609, 13.956], [6.788, 4.554, 1.424], [14.491, 7.491, 0.828], [3.937, 5.968, 11.136], [13.24, 12.811, 2.226], [6.334, 0.66, 9.324], [12.343, 1.752, 8.114]]}}, "structure_relaxed_by_dft": {"cubic_cell_side_angstrom": 14.898, "positions_angstrom": {"Sb": [[3.434, 2.296, 11.419], [9.824, 13.478, 14.206], [4.638, 11.222, 3.042], [4.461, 5.767, 13.892], [7.841, 11.664, 10.494], [8.753, 12.339, 7.801], [6.873, 8.932, 10.909], [12.465, 14.586, 13.621], [10.252, 7.805, 10.106], [2.457, 14.469, 8.272], [3.388, 2.271, 8.524], [7.569, 14.542, 11.86], [12.547, 6.856, 8.557], [4.188, 8.455, 5.655], [9.048, 5.221, 10.635], [7.085, 12.591, 2.299], [10.261, 7.26, 3.427], [3.279, 11.453, 0.501], [12.179, 13.679, 10.878], [10.938, 11.594, 1.176], [0.879, 3.46, 7.746], [8.936, 0.506, 1.314], [0.109, 10.623, 5.096], [4.943, 13.182, 13.803], [10.881, 10.457, 7.358], [3.381, 13.159, 4.786], [7.08, 11.235, 14.535], [12.165, 10.004, 13.892], [6.898, 6.315, 8.987], [1.678, 6.634, 13.372], [8.909, 7.892, 7.558], [10.845, 11.253, 4.545], [1.54, 7.166, 10.405], [6.767, 10.731, 6.44]], "Se": [[8.072, 6.335, 12.82], [3.42, 6.682, 7.507], [10.694, 14.686, 4.981], [14.724, 8.42, 6.567], [11.775, 5.876, 13.446], [9.294, 3.389, 4.396], [12.954, 4.804, 10.152], [14.308, 3.663, 0.258], [14.663, 1.346, 11.297], [14.166, 0.481, 4.934], [0.433, 12.043, 10.088]], "Si": [[10.577, 3.682, 2.505], [0.35, 4.807, 9.932], [3.866, 12.15, 11.657], [12.077, 5.51, 2.596], [9.985, 0.276, 10.911], [7.072, 3.505, 3.698], [4.934, 13.648, 8.367], [1.133, 4.113, 13.721], [12.497, 14.752, 6.432], [2.143, 13.48, 10.695], [1.036, 3.258, 11.545], [13.132, 5.638, 0.421], [0.451, 10.586, 11.825], [2.071, 5.256, 6.305], [5.92, 1.442, 3.647], [9.715, 6.135, 14.4], [9.188, 4.194, 0.666], [0.562, 6.725, 5.202], [8.984, 2.282, 14.251], [12.446, 14.868, 3.521], [3.623, 4.444, 4.677], [5.894, 4.799, 5.265], [1.713, 0.354, 12.126], [5.585, 13.124, 6.155], [2.303, 7.632, 3.951], [5.334, 11.905, 9.858]], "Te": [[12.36, 9.11, 3.425], [11.081, 11.111, 11.47], [13.002, 12.496, 7.455], [1.604, 14.737, 14.541], [4.905, 9.599, 8.969], [2.841, 9.886, 12.248], [13.974, 8.562, 11.223], [11.921, 1.636, 1.68], [1.436, 9.668, 2.764], [6.576, 7.131, 4.695], [6.998, 2.406, 12.772], [5.905, 0.429, 1.307], [10.974, 2.039, 12.597], [2.423, 11.204, 6.613], [5.174, 9.267, 0.313], [9.616, 1.338, 8.62], [6.851, 3.872, 7.374], [3.056, 5.711, 2.508], [9.265, 8.197, 0.836], [10.706, 5.933, 6.593], [3.46, 1.959, 4.148], [8.284, 10.275, 3.888], [3.314, 3.238, 14.701], [13.855, 4.92, 4.355], [7.126, 0.112, 5.436], [14.403, 11.743, 13.91], [6.868, 4.692, 1.498], [14.715, 7.601, 0.4], [4.334, 5.734, 11.134], [13.307, 12.944, 2.131], [6.323, 0.614, 9.431], [12.32, 1.761, 8.074]]}}, "run_times": ["melt and quench on a learned NEP in LAMMPS, and an anneal on PET-MAD-S 1.6, 6 runs (97 to 103 atoms): 839 to 1,504 s each on 4 vCPUs (AMD EPYC, Intel Xeon).", "r²SCAN+rVV10 relaxation in VASP, 6 runs (97 to 103 atoms): 570 to 1,924 s each on 16 vCPUs (AMD EPYC, Intel Xeon).", "r²SCAN response to a field in VASP, 4 runs (97 to 103 atoms): 1,988 to 3,766 s each on 16 vCPUs (AMD EPYC, Intel Xeon).", "r²SCAN+rVV10 force constants in VASP, 3 runs (97 to 103 atoms): 415 to 897 s each on 16 vCPUs (AMD EPYC, Intel Xeon).", "r²SCAN+rVV10 elastic constants in VASP, 5 runs (97 to 103 atoms): 547 to 1,799 s each on 16 vCPUs (AMD EPYC, Intel Xeon).", "HSE06 levels in VASP, 4 runs (97 to 103 atoms): 178 to 232 s each on 16 vCPUs (AMD EPYC, Intel Xeon).", "r²SCAN optical spectrum in VASP, 4 runs (97 to 103 atoms): 419 to 890 s each on 16 vCPUs (AMD EPYC)."]}